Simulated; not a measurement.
{"formula": "SrMg2Ag4Zn", "space_group": "R-3m", "property": "electric field gradients and quadrupole couplings", "method": {"name": "r²SCAN", "program": "dft", "known_error": "In our tests on 74 crystals, 83 quadrupole couplings of various elements lay typically 10% from the measured ones, and within 25% four times in five, though small ones can be far off."}, "notes": ["The gradients are for atoms at rest. Vzz is the tensor's principal value of largest size. A coupling is the size of eQVzz/h, for the isotope's tabulated quadrupole moment Q (Stone, IAEA, INDC(NDS)-0833, 2021). A site's number counts its element's sites in the structure's order."], "caution": "Some of these results are doubtful; see the notes after them.", "values": {"sites": {"Sr": {"Vzz_1e21_V_per_m2": -1.83, "asymmetry": 0.0, "isotope": "87Sr", "quadrupole_coupling_size_MHz": 13.5, "highest_NQR_line_MHz": 2.24}, "Mg": {"Vzz_1e21_V_per_m2": 1.1, "asymmetry": 0.0, "isotope": "25Mg", "quadrupole_coupling_size_MHz": 5.27, "highest_NQR_line_MHz": 1.58}, "Ag1": {"Vzz_1e21_V_per_m2": 3.31, "asymmetry": 0.0}, "Ag2": {"Vzz_1e21_V_per_m2": 1.14, "asymmetry": 0.0}, "Zn": {"Vzz_1e21_V_per_m2": 0.47, "asymmetry": 0.0, "Vzz_axis": "along c (towards a neighbouring Ag)", "isotope": "67Zn", "quadrupole_coupling_size_MHz": 1.39, "highest_NQR_line_MHz": 0.416}}}, "structure": {"cell": {"a": 4.622, "c": 27.744}, "sites": [["Sr", "3a", 0, 0, 0], ["Mg", "6c", 0, 0, 0.2343], ["Ag", "6c", 0, 0, 0.132], ["Ag", "6c", 0, 0, 0.407], ["Zn", "3b", 0, 0, 0.5]], "relaxed_in": "r²SCAN", "starting_structure": "a calculated one from the Alexandria database"}, "ground_state": {"method": "r²SCAN", "program": "dft", "energy_above_hull_meV_per_atom": 96, "magnetic_order": "none"}, "notes_on_the_results": {"notes": ["At Zn, a coarser mesh of k-points changes the gradient by 8%.", "At Sr, Mg, Ag1 and Ag2, a coarser mesh of k-points may change the gradient by up to a quarter, or by 0.04 × 10²¹ V/m² where it is small."]}, "run_times": {"this_property": ["r²SCAN single point with electric field gradients, 2 runs (8 atoms): 11 s (1,323 k-points) and 15 s (2,700 k-points) on 16 vCPUs (AMD EPYC)."]}}